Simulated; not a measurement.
{"material": "amorphous SiO₂/largely crystalline HfO₂ with an oxide layer of 75% Nb and 25% Sc", "family": "dipole layers between amorphous silica and largely crystalline hafnia", "design": {"dopant": "Sc", "codopant": "Nb", "share": 75}, "added_cations_1e14_per_cm2": {"Nb": 5.44, "Sc": 1.81}, "method": "Learned potentials made this structure. NEP89 quenched the two films, and PET-MAD relaxed them, and then, with every mass set to 25 u, melted the middle of the stack at 5000 K, held it at 3200 K for 4.5 ps, cooled it to 1400 K in 9 ps and then to 100 K, and relaxed it. r²SCAN at 500 eV (PAW, Γ point, dipole correction) then relaxed it for up to 12 steps, towards 0.12 eV/Å. Atoms tagged 0 stayed where the potentials put them, and those tagged 2 moved as one body. The undoped stacks' and crystalline oxides' values were calculated beforehand in the DFT code, with the same PAW files. A threshold shift is the vacuum step of a blank, which is the same stack with a layer of HfO₂, less this stack's.", "check_against_measurements": "This method missed its check: for six elements, differences between mean shifts were 0.32 V off, where 0.25 was allowed and predicting no change gives 0.44. That supports a large change's direction, and not its size. The other quantities are unchecked. No measured shift was compared for Nb. Measured with Sc alone, in other stacks: −0.05 V for a whole film of its oxide, with fixed charge taken out (Adachi et al., ECS Transactions 11(4), 157, 2007).", "limits": "There is no silicon channel, gate metal or fixed charge, and the layer was put at the interface by hand. The potentials have no explicit long-range electrostatics. PET-MAD's energies favour large dipoles more than r²SCAN's do, so it probably exaggerates differences between layers. The slab's free faces can set its gap. The melt's height is fixed by an assumed volume for each oxide, which the added thickness mostly repeats.", "note": "This is one small glass. Its step scatters from glass to glass by 0.6 to 1.2 V, depending on the layer, so only the mean of many is a prediction. A state's shares are as the DFT code divides it among the atoms, and another division would give other shares.", "zero_of_the_shifts": "The blank only adds HfO₂ to HfO₂, which should shift nothing, yet its vacuum step lies 0.26 ± 0.05 V from that of the stack with no layer, for an unknown cause. So the zero of these shifts is unsure by about that much, and those from the blank were mostly more negative than the measured ones. This layer's mean shift is negative from the blank and positive from the stack with no layer, so the calculation doesn't show which way it moves a threshold.", "threshold_shift_of_all_cells_V": {"mean": -0.205, "standard_error": 0.066, "cells": 126, "mean_from_the_stack_with_no_layer": 0.056}, "r2SCAN": {"vacuum_step_hafnia_less_silica_eV": -1.852, "slab_gap_eV": 3.306, "highest_filled_state_shares": {"Si": 0.0, "O": 0.95, "Hf": 0.04, "Nb": 0.01, "Sc": 0.0}, "lowest_empty_state_shares": {"Si": 0.0, "O": 0.32, "Hf": 0.06, "Nb": 0.61, "Sc": 0.0}, "threshold_shift_V": 0.479, "largest_force_left_eV_per_angstrom": 0.091, "dopants": {"Nb": {"effective_coordination_number": 4.49, "oxygen_bond_angstrom": 1.911, "share_of_its_oxygens_on_Si": 0.12, "share_of_its_oxygens_on_Hf": 0.54}, "Sc": {"effective_coordination_number": 3.88, "oxygen_bond_angstrom": 1.99, "share_of_its_oxygens_on_Si": 0.38, "share_of_its_oxygens_on_Hf": 0.12}}, "Si_O_Si_bridges": 45, "oxygens_on_one_Si": 6, "O_O_bonds": 0}, "structure_from_the_learned_potentials": {"cell_angstrom": [10.5, 10.5, 29.0], "elements": "Si Si Si O Si O Si O O O O Si Si Si Si O O Si O Si Si O O Si O Si O O Si O O Si O Si O Si Si O Si Si Si O O O O O O O O Si O O O O Si O O O O O O O O O O O O O O O O O O Hf Hf O O O O O O O O O Hf O O O O O O O O Hf O O O Hf O Hf O O Hf O Hf Hf Hf O O O Hf O O Hf Hf O O Hf O O Hf Hf O O O Hf Hf O O Hf Hf O Hf O O O O Hf Hf O O Hf O O O O Nb Nb Nb O O O Nb Nb O O Sc O O O Nb O O O Sc O O O O O", "tags": "10111100011101110101110110100110100001000111000001010100100100000101011121111211211122212221211122121122112222222211222211212111121121211212122111111111111111111111111111", "positions_angstrom": [[2.855, 6.623, 11.137], [4.583, 10.281, 5.935], [5.508, 5.906, 10.861], [10.32, 9.174, 12.555], [9.35, 10.297, 13.239], [8.328, 4.083, 9.871], [7.96, 3.932, 8.321], [3.571, 0.845, 5.177], [2.392, 4.998, 7.439], [1.612, 3.031, 13.159], [5.788, 6.719, 9.492], [8.304, 6.573, 11.907], [2.43, 1.911, 5.694], [3.22, 0.537, 11.111], [5.088, 2.703, 10.354], [3.028, 0.474, 9.515], [4.439, 0.126, 7.538], [1.245, 4.321, 12.28], [9.932, 1.533, 7.193], [9.166, 3.899, 11.231], [7.933, 1.314, 11.056], [4.359, 6.695, 11.702], [4.771, 2.489, 8.716], [0.934, 9.136, 11.382], [5.257, 4.294, 10.643], [3.667, 1.329, 8.339], [3.082, 6.567, 9.537], [2.744, 3.464, 5.266], [8.448, 7.494, 6.492], [8.327, 7.464, 13.235], [1.696, 0.071, 11.536], [3.612, 7.319, 6.222], [2.411, 5.137, 11.576], [7.721, 10.218, 5.753], [0.664, 5.128, 5.573], [2.115, 6.365, 8.27], [6.062, 6.389, 7.96], [8.644, 2.526, 11.854], [2.249, 4.91, 5.814], [8.604, 1.15, 8.047], [9.87, 1.815, 5.589], [3.846, 2.079, 11.247], [0.258, 8.864, 9.913], [8.967, 7.093, 10.474], [9.361, 3.34, 5.252], [0.924, 1.578, 5.125], [7.606, 2.42, 7.862], [9.434, 7.773, 7.77], [8.337, 8.736, 5.451], [10.018, 7.539, 9.282], [4.711, 6.505, 7.1], [4.187, 10.019, 11.87], [7.852, 10.403, 7.366], [6.41, 1.793, 10.718], [9.651, 4.77, 5.996], [9.295, 4.494, 7.568], [0.641, 6.397, 8.981], [6.132, 10.405, 5.408], [3.072, 6.178, 5.166], [8.933, 5.118, 12.23], [4.128, 8.732, 5.636], [7.008, 7.414, 7.186], [8.808, 6.131, 5.661], [6.715, 4.896, 7.95], [2.352, 7.602, 7.232], [7.282, 7.042, 18.093], [8.712, 0.802, 5.01], [1.939, 7.858, 11.648], [2.51, 1.845, 7.321], [8.728, 0.943, 9.659], [6.772, 6.168, 11.757], [0.27, 3.847, 11.073], [8.721, 1.671, 23.917], [3.407, 6.823, 19.843], [8.468, 0.09, 19.82], [4.12, 8.26, 15.129], [7.122, 4.992, 16.304], [8.691, 3.422, 21.962], [1.722, 0.248, 18.948], [9.802, 5.121, 20.368], [1.037, 8.657, 23.99], [4.633, 10.284, 18.414], [7.116, 0.19, 18.163], [4.609, 5.111, 20.052], [4.846, 5.159, 22.446], [8.725, 8.664, 23.926], [8.688, 10.411, 21.97], [7.421, 8.76, 19.908], [5.966, 3.413, 22.15], [3.476, 1.664, 23.929], [8.694, 6.922, 21.961], [4.245, 1.7, 20.209], [0.721, 6.916, 22.161], [3.132, 3.609, 19.943], [3.938, 3.261, 18.071], [7.278, 5.284, 19.887], [3.477, 8.655, 23.917], [7.435, 6.913, 23.543], [2.512, 5.976, 18.106], [10.101, 5.168, 22.448], [8.969, 2.32, 18.044], [4.543, 5.412, 16.503], [7.43, 3.417, 23.543], [3.442, 6.893, 21.969], [8.551, 6.931, 19.79], [3.367, 10.17, 19.908], [10.101, 8.662, 22.459], [3.436, 10.416, 21.972], [3.437, 3.404, 21.963], [3.475, 5.15, 23.923], [10.102, 1.665, 22.455], [1.034, 1.666, 23.985], [1.032, 5.165, 23.981], [7.433, 10.415, 23.551], [6.163, 8.823, 18.334], [7.965, 1.984, 15.628], [0.714, 3.415, 22.164], [2.186, 10.411, 23.56], [6.286, 8.66, 23.974], [0.715, 10.412, 22.177], [8.33, 3.482, 19.764], [6.103, 5.421, 18.045], [6.28, 5.164, 23.972], [7.154, 1.742, 20.121], [8.722, 5.172, 23.913], [0.628, 5.185, 18.761], [5.678, 1.666, 18.589], [1.99, 8.422, 17.075], [9.778, 10.256, 18.211], [2.185, 6.907, 23.553], [0.641, 8.848, 18.661], [2.344, 6.029, 15.401], [4.845, 1.664, 22.452], [0.833, 1.629, 16.311], [6.283, 1.67, 23.976], [9.854, 1.64, 20.293], [9.895, 8.768, 20.348], [4.853, 8.659, 22.45], [0.331, 1.574, 18.249], [5.96, 10.414, 22.166], [5.52, 1.412, 16.559], [2.185, 3.411, 23.551], [5.967, 6.909, 22.152], [4.671, 8.552, 20.342], [9.573, 4.171, 15.205], [8.187, 0.117, 12.122], [8.366, 3.629, 16.547], [3.332, 7.319, 16.469], [0.389, 5.567, 15.182], [6.701, 3.446, 18.245], [2.669, 0.386, 14.328], [10.356, 0.998, 13.711], [3.051, 4.248, 16.648], [6.849, 0.433, 15.766], [6.778, 8.974, 16.31], [1.365, 3.177, 19.027], [8.193, 7.953, 15.086], [8.628, 9.828, 14.627], [2.018, 5.288, 20.363], [1.043, 4.486, 16.768], [1.437, 1.681, 14.527], [9.923, 7.031, 15.616], [10.24, 7.03, 18.524], [0.663, 5.438, 13.35], [4.263, 9.804, 13.79], [2.942, 3.034, 15.35], [4.65, 7.344, 18.066], [5.952, 0.192, 14.208], [9.206, 4.644, 18.041], [2.161, 8.434, 19.924]]}, "structure_after_r2SCAN": {"cell_angstrom": [10.5, 10.5, 29.0], "elements": "Si Si Si O Si O Si O O O O Si Si Si Si O O Si O Si Si O O Si O Si O O Si O O Si O Si O Si Si O Si Si Si O O O O O O O O Si O O O O Si O O O O O O O O O O O O O O O O O O Hf Hf O O O O O O O O O Hf O O O O O O O O Hf O O O Hf O Hf O O Hf O Hf Hf Hf O O O Hf O O Hf Hf O O Hf O O Hf Hf O O O Hf Hf O O Hf Hf O Hf O O O O Hf Hf O O Hf O O O O Nb Nb Nb O O O Nb Nb O O Sc O O O Nb O O O Sc O O O O O", "tags": "10111100011101110101110110100110100001000111000001010100100100000101011121111211211122212221211122121122112222222211222211212111121121211212122111111111111111111111111111", "positions_angstrom": [[2.922, 6.506, 11.082], [4.583, 10.281, 5.935], [5.583, 5.816, 10.861], [10.431, 9.043, 12.539], [9.522, 10.219, 13.199], [8.353, 4.07, 9.869], [7.96, 3.932, 8.321], [3.571, 0.845, 5.177], [2.392, 4.998, 7.439], [1.849, 2.88, 13.01], [5.813, 6.679, 9.51], [8.37, 6.542, 11.861], [2.43, 1.911, 5.694], [3.327, 0.432, 11.062], [5.16, 2.625, 10.346], [2.993, 0.481, 9.496], [4.439, 0.126, 7.538], [1.393, 4.142, 12.134], [9.932, 1.533, 7.193], [9.219, 3.863, 11.21], [8.01, 1.284, 11.06], [4.404, 6.559, 11.707], [4.771, 2.489, 8.716], [1.047, 9.01, 11.372], [5.35, 4.209, 10.649], [3.667, 1.329, 8.339], [3.125, 6.603, 9.492], [2.744, 3.464, 5.266], [8.448, 7.494, 6.492], [8.371, 7.443, 13.182], [1.846, -0.087, 11.563], [3.612, 7.319, 6.222], [2.491, 4.971, 11.333], [7.721, 10.218, 5.753], [0.664, 5.128, 5.573], [2.115, 6.365, 8.27], [6.062, 6.389, 7.96], [8.623, 2.539, 11.88], [2.249, 4.91, 5.814], [8.604, 1.15, 8.047], [9.87, 1.815, 5.589], [3.955, 1.964, 11.258], [0.354, 8.808, 9.903], [8.967, 7.109, 10.428], [9.361, 3.34, 5.252], [0.924, 1.578, 5.125], [7.606, 2.42, 7.862], [9.434, 7.773, 7.77], [8.337, 8.736, 5.451], [10.046, 7.529, 9.262], [4.711, 6.505, 7.1], [4.36, 9.877, 11.671], [7.852, 10.403, 7.366], [6.477, 1.702, 10.683], [9.651, 4.77, 5.996], [9.295, 4.494, 7.568], [0.646, 6.36, 8.979], [6.132, 10.405, 5.408], [3.072, 6.178, 5.166], [9.098, 5.134, 12.17], [4.128, 8.732, 5.636], [7.008, 7.414, 7.186], [8.808, 6.131, 5.661], [6.715, 4.896, 7.95], [2.352, 7.602, 7.232], [7.655, 6.934, 17.935], [8.712, 0.802, 5.01], [1.994, 7.698, 11.662], [2.51, 1.845, 7.321], [8.797, 0.95, 9.652], [6.852, 6.069, 11.751], [0.312, 3.668, 11.028], [9.1, 1.538, 23.757], [3.774, 6.676, 19.678], [8.83, -0.045, 19.657], [4.429, 8.094, 14.939], [7.529, 4.905, 16.156], [9.07, 3.289, 21.802], [2.078, 0.108, 18.793], [10.167, 4.989, 20.208], [1.416, 8.524, 23.83], [4.973, 10.156, 18.268], [7.452, 0.034, 18.027], [4.979, 4.98, 19.917], [5.225, 5.026, 22.286], [9.104, 8.531, 23.766], [9.067, 10.278, 21.81], [7.801, 8.624, 19.784], [6.344, 3.28, 21.99], [3.854, 1.531, 23.768], [9.073, 6.789, 21.801], [4.612, 1.568, 20.058], [1.1, 6.783, 22.001], [3.503, 3.481, 19.788], [4.306, 3.14, 17.92], [7.65, 5.146, 19.688], [3.856, 8.522, 23.757], [7.814, 6.78, 23.383], [2.896, 5.798, 17.949], [10.48, 5.035, 22.288], [9.304, 2.138, 17.888], [4.892, 5.26, 16.308], [7.809, 3.284, 23.383], [3.821, 6.76, 21.808], [8.92, 6.792, 19.628], [3.716, 10.041, 19.753], [10.48, 8.53, 22.299], [3.815, 10.283, 21.812], [3.816, 3.271, 21.803], [3.854, 5.018, 23.763], [10.481, 1.532, 22.295], [1.414, 1.533, 23.825], [1.411, 5.032, 23.82], [7.812, 10.282, 23.391], [6.484, 8.686, 18.256], [8.21, 1.839, 15.493], [1.092, 3.282, 22.004], [2.565, 10.278, 23.4], [6.665, 8.528, 23.814], [1.094, 10.28, 22.017], [8.704, 3.339, 19.601], [6.474, 5.297, 17.849], [6.659, 5.031, 23.812], [7.517, 1.617, 19.967], [9.101, 5.039, 23.753], [0.994, 5.043, 18.604], [6.031, 1.541, 18.44], [2.348, 8.246, 16.932], [10.141, 10.109, 18.062], [2.564, 6.774, 23.393], [1.012, 8.708, 18.515], [2.652, 5.883, 15.238], [5.224, 1.532, 22.292], [1.172, 1.486, 16.174], [6.662, 1.537, 23.816], [10.22, 1.51, 20.133], [10.281, 8.634, 20.193], [5.232, 8.526, 22.29], [0.69, 1.44, 18.102], [6.34, 10.281, 22.006], [5.797, 1.28, 16.433], [2.564, 3.278, 23.391], [6.346, 6.776, 21.992], [5.06, 8.418, 20.163], [9.955, 3.946, 15.09], [8.358, 0.085, 12.103], [8.689, 3.446, 16.4], [3.685, 7.147, 16.295], [0.691, 5.417, 15.048], [7.069, 3.308, 18.047], [2.936, 0.223, 14.16], [10.571, 0.889, 13.641], [3.395, 4.093, 16.474], [7.085, 0.27, 15.611], [6.978, 8.836, 16.192], [1.732, 3.033, 18.882], [8.414, 7.804, 15.048], [8.835, 9.721, 14.598], [2.384, 5.157, 20.209], [1.401, 4.344, 16.624], [1.713, 1.528, 14.378], [10.177, 6.852, 15.462], [10.604, 6.887, 18.368], [0.888, 5.279, 13.216], [4.512, 9.616, 13.583], [3.24, 2.883, 15.179], [5.01, 7.176, 17.903], [6.168, 0.043, 14.062], [9.596, 4.45, 17.889], [2.541, 8.293, 19.758]]}, "run_times": ["melt and quench of 2 cells with the learned potential PET-MAD, 64 runs (170 atoms): 2,147 to 6,907 s each on 4 vCPUs (AMD EPYC, Intel Xeon).", "r²SCAN relaxation, 126 runs (170 atoms): 148 to 974 s each on 16 vCPUs (AMD EPYC, Intel Xeon).", "HSE06 single point, 4 runs (170 atoms): 543 to 800 s each on 16 vCPUs (AMD EPYC, Intel Xeon)."]}